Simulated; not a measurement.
{"formula": "ThMoB4", "space_group": "Cmmm", "property": "electron–phonon coupling and superconductivity", "method": {"name": "An attempt at harmonic phonons and their coupling to the electrons by linear response in r²SCAN, without spin–orbit coupling, and then at the isotropic Eliashberg equations, with an assumed μ* of 0.13, the conventional value (arXiv:cond-mat/9604124), which we take at the phonons' root mean square energy", "program": "dft", "known_error": "In our tests on 39 superconductors it gave 0.3 to 5.5 times the measured transition temperature, and typically 1.3 times, on 20 its λ was typically 1.5 times the value inferred from experiment, and a few metals that hardly superconduct, or don't, got transitions of up to 12 K."}, "notes": ["The DFT code relaxed the crystal again in r²SCAN, where its volume is the same. Linear response gave its harmonic phonons and their coupling to the electrons, on a mesh that stands for a supercell 11 Å wide. The electrons' smearing of 0.4 eV, with which the phonons were calculated, can hide a weak charge-density wave. For the sums over the Fermi surface, the phonons and their coupling were interpolated onto a much denser mesh."], "caution": "Some of these results are doubtful; see the notes after them.", "values": {"electron_phonon_coupling_lambda": null, "superconducting_temperature_K": null}, "structure": {"cell": {"a": 7.496, "b": 9.621, "c": 3.79}, "sites": [["Th", "4i", 0, 0.1981, 0], ["Mo", "4g", 0.3291, 0, 0], ["B", "4h", 0.1299, 0, 0.5], ["B", "4j", 0, 0.4103, 0.5], ["B", "8q", 0.2206, 0.3442, 0.5]], "relaxed_in": "r²SCAN", "starting_structure": "a measured one from the Crystallography Open Database"}, "ground_state": {"method": "r²SCAN", "program": "dft", "energy_above_hull_meV_per_atom": 0, "magnetic_order": "ferromagnetic", "kind_of_order_is_decided_in_this_method": false}, "notes_on_the_results": {"notes": ["No value is given. The ground state has moments, which a run in PBEsol didn't keep, and this calculation is of the crystal without them.", "The run's numbers follow all the same. They may be far off.", "Coupling: λ = 0.37, with 0.47 states per eV per atom at r²SCAN's Fermi level. The density of states is averaged over much less than 0.1 eV, and a mean over that range differs from it. The phonons that couple have a logarithmic mean of 33.3 meV and a root mean square of 46.3 meV, so λ⟨ω²⟩ = 800 meV². That product goes inversely as the mass of the atoms that move, so it weighs light atoms most, and compares the strength of scattering only between crystals of like masses. The highest phonon is 109.0 meV.", "Phonons under 27.2 meV give half of λ. By wavevector, the 44% of the zone that couples most strongly gives half. The three lowest of the 36 branches give 10%. By the atoms that move, Th gives 0.07, Mo gives 0.16 and B gives 0.14.", "Transition: the isotropic Eliashberg equations give 0.33 K with an assumed repulsion of μ* = 0.13 at the phonons' root mean square energy, 0.90 K with 0.10 and none down to 0.1 K with 0.16. McMillan's formula gives 0.39 K, and Allen and Dynes's 0.40 K.", "The anisotropic equations, which let the gap vary over the Fermi surface as it can in a clean crystal, and follow the density of states away from the Fermi level, give 0.73 K. At a quarter of that temperature, the middle 90% of the states at the Fermi level have gaps of 0.053 to 0.149 meV, a spread of 100% of their mean. With a transition under 1 K, that spread is unsure, and isn't among the values.", "The coupling makes the electrons 1 + λ = 1.37 times as heavy, and with that their heat capacity over the temperature is γ = 9.11 mJ/(mol K²) per formula unit. The bands alone give a plasma energy of E = 2.8 eV and a Fermi speed of v = 0.27 × 10⁶ m/s, in the mean over directions. Without defects, the London penetration depth is then ħc√(1 + λ)/E = 81 nm. Mitrović's fit gives a superconducting gap of Δ = 0.0496 meV for the isotropic transition, and so a coherence length of ħv/(πΔ(1 + λ)) = 843 nm.", "With an eighth of the points on the mesh for the Fermi surface, λ comes out within 1%, and the transition within 0.1 K. The full mesh's density of states is within 3% of the converged one. The phonons' own mesh wasn't refined. At q = (0, 0, 0.5), q = (0, 1, 0.5) and q = (0.5, 0.5, 0.5) in the reciprocal axes of the cell that is given, where a distortion would double the primitive cell, the phonons are merely interpolated, so an instability there could be missed.", "The Fermi level lies on a narrow peak, where the density of states is 27% above its mean over about 0.2 eV either way. The smeared phonons don't feel that peak, and scattering would wash it out, so λ may be too high. Spin–orbit coupling is left out, which may matter with Th.", "The remaining notes are on the crystal's structure and ground state.", "The magnetic order is undecided, since the lowest states are too close to rank with confidence. DFT often gives a metal weak moments that the real one lacks, so this one's may not be real."]}, "run_times": {"this_property": ["r²SCAN single point, 2 runs (12 atoms): 7 s (72 k-points) and 30 s (640 k-points) on 4 vCPUs (Intel Xeon).", "r²SCAN relaxation (12 atoms, 288 k-points, 5 steps): 5 s on 16 vCPUs (AMD EPYC).", "r²SCAN DFPT electron–phonon coupling with its ground state, Boltzmann resistivity and Eliashberg equations (12 atoms, 324 k-points, 12-point q-mesh, 6,144-point fine k- and q-mesh): 20 min on 60 vCPUs (Intel Xeon).", "Together these used 20 vCPU-hours."]}}